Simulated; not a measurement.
{"formula": "Pb4FeSb6S14", "space_group": "P2_1/c", "property": "relaxed structure and ground state", "method": {"name": "vdW-DF-cx", "program": "VASP 6.6.1", "in_general": "The crystal is relaxed with density functional theory in VASP, a plane-wave PAW code, using vdW-DF-cx, a nonlocal van der Waals functional, with spin. DFT starts from a learned potential's guess (PET-MAD or PET-OMat) where that lies near the starting structure, and from the starting structure too where the guess goes far. A few collinear magnetic orders are tried wherever a moment survives, and the relaxation keeps the starting symmetry unless such an order lowers it. All this is at 0 K, for perfectly ordered crystals, without zero-point energy, spin–orbit coupling or a Hubbard U. VASP gives the energies, forces and stresses, and our own optimiser moves the atoms and the cell, with the stress corrected for the finite cutoff.", "caveats": ["Spin–orbit coupling, which is left out, may narrow or close this gap. In our tests on 186 insulators with lead, pooled over methods from PBE and r²SCAN to hybrids and G₀W₀, it took 0.3 eV off the gap in the median, and up to 1.4."]}, "values": {"volume_Å3_per_atom": 22.74, "density_g_per_cm3": 6.03, "formation_energy_eV_per_atom": -0.396, "band_gap_eV": 0.33, "least_direct_gap_eV": 0.35, "magnetic_order": "none"}, "structure": {"cell": {"a": 3.858, "b": 18.984, "c": 15.524, "beta": 90.24}, "sites": [["Pb", "4e", 0.0042, 0.1363, 0.1729], ["Pb", "4e", 0.0062, 0.2393, 0.4237], ["Fe", "2a", 0, 0, 0], ["Sb", "4e", 0.4866, 0.6589, 0.8675], ["Sb", "4e", 0.4784, 0.5473, 0.1068], ["Sb", "4e", 0.4878, 0.0725, 0.8193], ["S", "4e", 0.0024, 0.6015, 0.5721], ["S", "4e", 0.0019, 0.004, 0.2771], ["S", "4e", 0.0067, 0.1006, 0.4999], ["S", "4e", 0.0103, 0.2055, 0.727], ["S", "4e", 0.4929, 0.7275, 0.4466], ["S", "4e", 0.4945, 0.6593, 0.1886], ["S", "4e", 0.4991, 0.5332, 0.4174]], "relaxed_in": "vdW-DF-cx", "starting_structure": "a measured one from the Crystallography Open Database", "before_relaxation": {"space_group": "P2_1/c", "cell": {"a": 4.024, "b": 19.074, "c": 15.737, "beta": 91.89}, "sites": [["Pb", "4e", 0.0362, 0.1406, 0.1823], ["Pb", "4e", 0.0585, 0.2398, 0.4253], ["Fe", "2a", 0, 0, 0], ["Sb", "4e", 0.3814, 0.6591, 0.87], ["Sb", "4e", 0.3819, 0.5488, 0.1042], ["Sb", "4e", 0.4109, 0.0633, 0.8198], ["S", "4e", 0.0126, 0.6063, 0.5812], ["S", "4e", 0.031, 0.0038, 0.2859], ["S", "4e", 0.0452, 0.1021, 0.503], ["S", "4e", 0.077, 0.2036, 0.7243], ["S", "4e", 0.4301, 0.7309, 0.4479], ["S", "4e", 0.4492, 0.6591, 0.1826], ["S", "4e", 0.4767, 0.5437, 0.4042]]}}, "measured": ["Measured at an unlisted temperature: a = 4.024 Å, b = 19.074 Å, c = 15.737 Å and β = 91.89° (Léone et al., Solid State Sciences, 2003; COD 9012800). The relaxed volume is 5.8% smaller. In the measured cell, the relaxed fractional coordinates put the farthest atom 0.43 Å from its measured place. One Fe atom's 6 nearest S in the measured crystal lie at a mean of 2.56 Å, and in the relaxed one the same atoms lie at a mean of 2.34 Å. Either the calculation or the measurement may be at fault, since published coordinates are often much less sure than the cell."], "notes_on_the_results": {"notes": ["Relaxed Pb₄FeSb₆S₁₄: space group P2_1/c, 50 atoms in the primitive cell, 22.74 Å³ per atom, 6.03 g/cm³", "Neighbours: Pb1 has 8 S at 2.92 to 3.20 Å. Pb2 has 7 S at 2.85 to 3.23 Å. Fe has 6 S (2 at 2.23 and 4 at 2.40 Å) [FeS₆ octahedron, angles 73 to 107°]. Sb1 has 5 S (3 at 2.48 to 2.59 and 2 at 3.02 to 3.04 Å). Sb2 and Sb3 have 5 S at 2.48 to 2.87 Å [more S from 3.44 Å]. S1 has 1 Fe at 2.23 Å, 2 Sb at 2.60 and 2.64 Å and 1 Pb at 3.02 Å. S2 has 4 Sb (1 at 2.72, 2 at 2.81 and 1 at 2.87 Å) and 1 Pb at 2.99 Å. S3 has 4 Sb at 2.69 to 3.04 Å and 1 Pb at 2.89 Å. S4 has 2 Sb at 2.57 and 2.59 Å (97° apart) and 2 Pb at 3.12 and 3.23 Å. S5 and S6 have 1 Sb at 2.48 Å and 4 Pb at 2.85 to 3.20 Å. S7 has 2 Fe at 2.40 Å, 1 Sb at 2.52 Å and 2 Pb at 3.08 and 3.09 Å. The shortest Sb–Sb distance is 3.33 Å, Fe–Sb 3.65 Å, Pb–Fe 3.73 Å, Pb–Pb 3.86 Å and Fe–Fe 3.86 Å.", "DFT ends in this structure from the starting structure.", "Formation energy: −0.396 eV per atom, from fcc Pb (space group Fm-3m), ferromagnetic bcc Fe (space group Im-3m), rhombohedral Sb (space group R-3m) and orthorhombic S₈ (space group Fddd).", "Magnetism: no moments. No lower state came from starting with parallel or opposed spins.", "Band gap (vdW-DF-cx): 0.33 eV, indirect, from a point near k = (0.07, 0, 0.05) to a point near k = (0, 0, 0.33). At their nearest, the two edges' k-points lie 0.16 Å⁻¹ apart. The least direct gap is 0.35 eV, at a point near k = (0, 0, 0.33). Spin–orbit coupling, which is left out, may narrow or close this gap. In our tests on 186 insulators with lead, pooled over methods from PBE and r²SCAN to hybrids and G₀W₀, it took 0.3 eV off the gap in the median, and up to 1.4. Here k is in the reciprocal axes of the conventional cell."]}, "run_times": {"this_calculation": ["The learned potential PET-OMat, first guess at the structure, which DFT may not use (50 atoms): 16 s on 4 vCPUs (AMD EPYC).", "VASP, vdW-DF-cx single point, 13 runs (50 atoms): from 7.0 min (8 k-points, light settings) to 38 min (20 k-points, spin-polarised, light settings) on 32 vCPUs, summing to 5.3 h.", "The learned potential PET-OMat, finite-difference Hessian to precondition DFT's relaxation, 8 runs (50 atoms): 13 to 24 s each on 4 vCPUs (AMD EPYC), summing to 2.4 min.", "VASP, vdW-DF-cx relaxation, 8 runs (50 atoms): from 19 min (10 k-points, 3 steps) to 9.1 h (16 k-points, spin-polarised, 16 steps) on 32 vCPUs, summing to 24 h.", "VASP, vdW-DF-cx single point with band energies (50 atoms, 16 k-points, bands at 143 k-points): 5.0 h on 32 vCPUs (AMD EPYC).", "Together these used 1104 vCPU-hours."]}}